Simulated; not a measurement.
{"formula": "Rb2KScF6", "space_group": "P2_1/c", "property": "orbital make-up of the electronic states", "method": {"name": "r²SCAN, with Löwdin's projections of the states", "program": "our DFT code", "known_error": "In our tests on 61 crystals, our DFT code and VASP agreed within 0.05 eV on a centre and 1 point on a share nine times in ten, but another choice of orbitals often changes a share by 10 to 60% of itself, and typically moves a centre by 0.1 eV, or by 0.3 for an early metal's d and 0.7 for a metal's p."}, "notes": ["Our DFT code projects the states on free atoms' orbitals, made orthogonal by Löwdin's method, and our own script averages over energy, so counts and shares are approximate.", "A shell's centre is the mean energy of the middle 80% of its filled states, over all its element's atoms, and its marks are the means around their 10% and 90% points. Its count includes its share of the bonds, so a formally empty shell has one too.", "What a shell has below the lowest energy that is counted, as in the 2s bands of N, O and F, is left out, so its count can be short.", "Energies are from the valence-band top, and states are counted down to −12 eV, or −17 for Rb 4p and K 3p. A shell may have gaps between its marks, so its centre is a mean and needn't be a level. Weight in a distant band can pull a mark far out, and the centre too.", "The shares of the highest filled and the lowest empty state are means over any states that are degenerate with them. Those within 0.3 eV can differ, since a flatter band nearby can outweigh that state.", "The d shell of Sc is wide enough to take in part of the neighbours' states, so its weight in the filled states can be too high.", "These states are calculated without spin–orbit coupling, which would split Rb 4p.", "The remaining notes are on the crystal's structure and ground state.", "The gap of a halide in r²SCAN is typically 25 to 35% too narrow, by our tests."], "caution": "Some of these results are doubtful; see the notes after them.", "structure": {"cell": {"a": 6.345, "b": 6.39, "c": 10.987, "beta": 125.09}, "sites": [["Rb", "4e", 0.2567, 0.0318, 0.7501], ["K", "2a", 0, 0, 0], ["Sc", "2d", 0.5, 0, 0.5], ["F", "4e", 0.2155, 0.0193, 0.2808], ["F", "4e", 0.2785, 0.6863, 0.0318], ["F", "4e", 0.355, 0.2457, 0.0375]], "relaxed_in": "r²SCAN", "starting_structure": "a measured one from the Crystallography Open Database"}, "values": {"filled_shells": {"Rb 4p": {"electrons_per_atom": 6.0, "centre_eV": -6.79, "lower_mark_eV": -6.9, "upper_mark_eV": -6.7}, "K 3p": {"electrons_per_atom": 6.0, "centre_eV": -8.96, "lower_mark_eV": -9.0, "upper_mark_eV": -8.9}, "Sc 3d": {"electrons_per_atom": 1.0, "centre_eV": -1.39, "lower_mark_eV": -1.6, "upper_mark_eV": -1.2}, "F 2p": {"electrons_per_atom": 5.7, "centre_eV": -0.74, "lower_mark_eV": -1.5, "upper_mark_eV": -0.1}}, "shares_within_0.3_eV_of_the_valence_band_top_percent": {"F 2p": 98, "the rest": 2}, "shares_within_0.3_eV_of_the_conduction_band_bottom_percent": {"Sc 3d": 18, "F 2p": 2, "the rest": 80}, "shares_of_the_highest_filled_state_percent": {"F 2p": 99, "the rest": 1}, "shares_of_the_lowest_empty_state_percent": {"the rest": 100}}, "ground_state": {"method": "r²SCAN", "program": "our DFT code", "energy_above_hull_meV_per_atom": 0, "magnetic_order": "none"}, "notes_on_the_results": {"notes": ["The highest energy at which Rb 4p holds most of the states is −6.67 eV, and the next band begins 4.90 eV above that. The highest energy at which K 3p holds most of the states is −8.92 eV, and the next band begins 2.00 eV above that.", "The rest of the states lies in shells that aren't named, such as most elements' outer s, or in no orbital, as between the atoms. At the conduction-band bottom it is so large that the named shells are a poor description. Most metals' empty p shells aren't projected on, so their neighbours' counts and shares take in part of that weight."]}, "run_times": {"this_property": ["Our DFT code, r²SCAN single point with density of states (20 atoms, 48 k-points, 567-point k-mesh for the density of states): 43 s on 16 vCPUs (AMD EPYC)."]}}